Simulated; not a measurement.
{"formula": "HfTaMnRu", "space_group": "P4mm", "property": "Bader charges", "method": {"name": "r²SCAN, with Bader's analysis of the density", "program": "our DFT code", "known_error": "In our tests on over 100 crystals, our DFT code's and VASP's mean charges of an element differed by 0.01 e in the median, and by about 0.3 e at most, in perchlorates, where our DFT code's match a calculation with all the electrons."}, "notes": ["A Bader charge is not an oxidation state: in a salt it's usually smaller, and in an alloy it also counts how the atoms share the space.", "Our own script averages the atoms' charges, and gives any maximum of the density on a bond between two like atoms of a non-metal or metalloid to those atoms.", "Electrons between the atoms, as in an electride, count as an atom's unless the density has a maximum there.", "The values leave out spin–orbit coupling."], "structure": {"cell": {"a": 3.135, "c": 6.318}, "sites": [["Hf", "1a", 0, 0, 0], ["Ta", "1a", 0, 0, 0.4826], ["Mn", "1b", 0.5, 0.5, 0.2547], ["Ru", "1b", 0.5, 0.5, 0.7342]], "relaxed_in": "r²SCAN", "starting_structure": "a calculated one from the Alexandria database"}, "values": {"mean_charges_e": {"Hf": 1.39, "Ta": 0.96, "Mn": -0.88, "Ru": -1.46}, "mean_basin_volumes_Å3": {"Hf": 13.2, "Ta": 14.3, "Mn": 15.1, "Ru": 19.4}}, "ground_state": {"method": "r²SCAN", "program": "our DFT code", "energy_above_hull_meV_per_atom": 91, "magnetic_order": "none"}, "run_times": {"this_property": ["Our DFT code, r²SCAN single point with Bader charges (4 atoms, 3,388 k-points): 51 s on 4 vCPUs (Intel Xeon)."]}}